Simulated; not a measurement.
{"material": "amorphous Sb₁₈Te₈₂", "family": "selector and phase-change alloys", "design": {"base": "Te", "second": "Sb", "second_percent": 18, "third": null, "third_percent": 0, "fourth": null, "fourth_percent": 0}, "nominal_atomic_percent": {"Sb": 18.0, "Te": 82.0}, "method": "A learned potential (a NEP) made 4 melts of about 100 atoms at 1400 K. The DFT code then cooled them on r²SCAN+rVV10's own forces, from 1200 to 300 K at 14 K/ps under 0.3 GPa, at Γ, with large-core PAW datasets, a cutoff of 300 eV, a smearing of 0.15 eV, steps of 12 fs and a loose convergence of the electrons. It then relaxed the atoms and the volume at 0 K, with its usual datasets. The load was chosen to bring six trial glasses near their measured densities when a learned potential cooled them. So fast a quench leaves more disorder than a real glass has, and the composition may really crystallise or unmix. The DFT code calculated the cells in r²SCAN+rVV10 at Γ, without spin. A cell counts as relaxed if no force is over 0.15 eV/Å. A learned potential proposes how the ions follow a strain or a field, and directions in which it slides are pinned. That can leave one cell's modulus a fifth too high. The moduli are Voigt's averages, an upper bound. Neighbours are counted within 0.4 Å of the sum of their covalent radii but not across four-membered rings, and their means are over the atoms. The mean bond length averages each kind of bond's median. The formation energy is from the elements' crystals, in the same build and at the same cutoff but on their own k-meshes, with no correction. The electrons' responses are plain r²SCAN's. ε∞ and the Born charges are by perturbation theory, on a shifted 2×2×2 mesh. The spectrum is the DFT code's, of independent electrons on a 2×2×2 mesh, with the empty bands raised by HSE06's shift. Tauc's line is fitted where α is 100,000 to 400,000 per cm. The index is at 1550 nm, from that spectrum alone. The index leaves out the defects' absorption, below the Tauc gap or under 0.25 eV in r²SCAN. From that cut up to the foot of the range of Tauc's fit, or to 0.2 eV above the cut if that is higher, ε₂ is capped by a curve of Tauc's form, (1 − cut/E)², which is scaled to meet the spectrum there, so that ε₂ falls to zero with no step. That shape is a choice. The index's standard error holds the cut and the cap still. A nearly gapless cell's index can be a fifth from the others'. The gap between a cell's HSE06 levels is left out where its gap at Γ in r²SCAN+rVV10 is under 0.25 eV, as such a cell may have a lower state with spin. In plain r²SCAN the mean gap of the cells whose HSE06 gaps are given is 0.38 eV at Γ, but 0.24 eV on the spectrum's mesh, so a gap at Γ can overstate a cell's band gap.", "check_against_measurements": "None of these values has been checked against measurements.", "density_g_per_cm3": {"mean": 5.721, "standard_error": 0.014, "cells": 4}, "youngs_modulus_gpa": null, "refractive_index": {"mean": 4.562, "standard_error": 0.027, "cells": 4}, "tauc_gap_ev": {"mean": 0.788, "standard_error": 0.027, "cells": 4}, "mean_coordination": {"mean": 2.375, "standard_error": 0.017, "cells": 4}, "mean_bond_length_angstrom": {"mean": 2.842, "standard_error": 0.004, "cells": 4}, "formation_energy_ev_per_atom": {"mean": 0.064, "standard_error": 0.001, "cells": 4}, "reuss_lower_bound_on_youngs_modulus_gpa": null, "neighbours": {"Sb": {"Te": {"number": 3.236, "median_distance_angstrom": 2.87}}, "Te": {"Sb": {"number": 0.71, "median_distance_angstrom": 2.87}, "Te": {"number": 1.476, "median_distance_angstrom": 2.814}}}, "spectrum": {"note": "Near and below the gap it includes the defect states that so fast a quench leaves. There one cell's transition can dominate, and so coarse a mesh can exaggerate it. Points that those lowest transitions dominate are left out.", "photon_energy_ev": [0.8, 1.3, 1.8, 2.3, 2.8, 3.3, 3.8], "epsilon_2": [3.15, 9.861, 19.281, 22.695, 20.21, 15.885, 12.097]}, "each_cells_hse06_gap_between_levels_at_gamma_ev": [null, 0.931, 0.438, 0.35], "hse06_shift_of_the_spectrum_ev": 0.286, "each_cells_refractive_index": [4.614, 4.602, 4.527, 4.505], "notes_on_the_results": {"why_null": "Values of youngs_modulus_gpa and reuss_lower_bound_on_youngs_modulus_gpa that aren't known to be sound are left out.", "remarks": ["Cell 1 gave no response to a field. Its gap in r²SCAN is under 0.25 eV, at Γ or on a 2×2×2 mesh, which is too narrow for a response to a field.", "Cell 3 gave no response to a field. Its gap in r²SCAN is under 0.25 eV, at Γ or on a 2×2×2 mesh, which is too narrow for a response to a field.", "Cell 4 gave no response to a field. Its gap in r²SCAN is under 0.25 eV, at Γ or on a 2×2×2 mesh, which is too narrow for a response to a field.", "HSE06's highest filled and lowest empty levels at Γ may be a defect's.", "HSE06's shift is how much further apart it puts the six levels on each side of the gap, on average, than r²SCAN does.", "Tauc's line is fitted to the cells' mean r²SCAN spectrum of independent electrons, raised by HSE06's shift, where α is 100,000 to 400,000 cm⁻¹.", "The cells that have a spectrum have a mean density of 5.721 g/cm³.", "These cells' mean spectrum absorbs at the index's wavelength (α is about 30,000 cm⁻¹, before any cap), so that figure is the real part.", "The index depends on the place and the shape of its cut. With a linear ramp from 0.2 eV below the cut to 0.2 eV above it, in place of the cap, it would be 4.584."]}, "run_times": ["melt and quench on a learned NEP in LAMMPS, and an anneal on PET-MAD-S 1.6, of which only 4 hot melts are used here, 6 runs (100 atoms): 757 to 1,033 s each on 4 vCPUs (AMD EPYC).", "r²SCAN+rVV10 dynamics in the DFT code, for one of a quench's four stages, 16 runs (100 atoms): 2,406 to 10,546 s each on 16 vCPUs (AMD EPYC, Intel Xeon).", "r²SCAN+rVV10 relaxation, 4 runs (100 atoms): 201 to 894 s each on 8 vCPUs (Intel Xeon).", "r²SCAN+rVV10 elastic constants in the DFT code, with the ions' moves proposed by the learned potential PET-MAD-S 1.6, 4 runs (100 atoms): 242 to 386 s each on 16 vCPUs (AMD EPYC, Intel Xeon).", "r²SCAN optical spectrum and HSE06 levels in the DFT code, 4 runs (100 atoms): 166 to 481 s each on 16 vCPUs (AMD EPYC, Intel Xeon).", "r²SCAN response to a field in the DFT code (100 atoms): 570 s on 16 vCPUs (Intel Xeon).", "r²SCAN+rVV10 force constants in the DFT code, along moves proposed by the learned potential PET-MAD-S 1.6 (100 atoms): 191 s on 16 vCPUs (AMD EPYC)."]}